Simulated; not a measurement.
{"formula": "Zr5AlSn2", "space_group": "I4/mcm", "property": "orbital make-up of the electronic states", "method": {"name": "r²SCAN, with Löwdin's projections of the states", "program": "our DFT code", "known_error": "In our tests on 61 crystals, our DFT code and VASP agreed within 0.05 eV on a centre and 1 point on a share nine times in ten, but another choice of orbitals often changes a share by 10 to 60% of itself, and typically moves a centre by 0.1 eV, or by 0.3 for an early metal's d and 0.7 for a metal's p."}, "notes": ["Our DFT code projects the states on free atoms' orbitals, made orthogonal by Löwdin's method, and our own script averages over energy, so counts and shares are approximate.", "A shell's centre is the mean energy of the middle 80% of its filled states, over all its element's atoms, and its marks are the means around their 10% and 90% points. Its count includes its share of the bonds, so a formally empty shell has one too.", "Energies are from the Fermi level, and states are counted down to −17 eV. A shell may have gaps between its marks, so its centre is a mean and needn't be a level. Weight in a distant band can pull a mark far out, and the centre too.", "Densities of states are of both spins, and are converged to about 5%, except beside narrow peaks and in dips. Those at the Fermi level are averaged over about 0.1 eV, so beside a steep edge they take in its tail.", "The rest of the states lies in shells that aren't named, such as most elements' outer s, or in no orbital, as between the atoms. Most metals' empty p shells aren't projected on, so their neighbours' counts and shares take in part of that weight.", "These states are calculated without spin–orbit coupling, which would split Sn 5p."], "caution": "The crystal's structure or ground state is in some doubt; see the notes after the results.", "values": {"filled_shells": {"Zr 4d": {"electrons_per_atom": 3.1, "centre_eV": -1.4, "lower_mark_eV": -4.3, "upper_mark_eV": -0.2}, "Al 3p": {"electrons_per_atom": 2.4, "centre_eV": -2.09, "lower_mark_eV": -5.1, "upper_mark_eV": -0.7}, "Sn 5s": {"electrons_per_atom": 1.3, "centre_eV": -7.78, "lower_mark_eV": -8.6, "upper_mark_eV": -5.7}, "Sn 5p": {"electrons_per_atom": 3.1, "centre_eV": -2.51, "lower_mark_eV": -4.0, "upper_mark_eV": -1.1}}, "states_at_the_fermi_level_per_eV_per_atom": 0.83, "mean_states_per_eV_per_atom_in_ranges_from_the_fermi_level": {"−1.5 to 0 eV": 0.98, "−0.3 to 0 eV": 1.19, "0 to 0.3 eV": 0.62, "0 to 1.5 eV": 0.61}, "shares_at_the_fermi_level_percent": {"Zr 4d": 85, "Sn 5p": 5, "Al 3p": 3, "the rest": 7}, "states_at_the_fermi_level_per_eV_per_atom_of_its_element": {"Zr 4d": 1.13, "Al 3p": 0.17, "Sn 5s": 0.013, "Sn 5p": 0.15}}, "structure": {"cell": {"a": 11.233, "c": 5.537}, "sites": [["Zr", "4b", 0, 0.5, 0.25], ["Zr", "16k", 0.077, 0.2146, 0], ["Al", "4a", 0, 0, 0.25], ["Sn", "8h", 0.1637, 0.6637, 0]], "relaxed_in": "r²SCAN", "starting_structure": "a calculated one from the Materials Cloud three-dimensional crystals database, as copied in the data set Massive Atomic Diversity"}, "ground_state": {"method": "r²SCAN", "program": "our DFT code", "energy_above_hull_meV_per_atom": 0, "magnetic_order": "ferromagnetic", "kind_of_order_is_decided_in_this_method": false}, "notes_on_the_results": {"notes": ["Within 1.5 eV of the Fermi level the density of states, per eV and atom and averaged over about 0.1 eV, is highest (1.26) at −0.25 eV. It stays above half of that from −2.18 to +0.13 eV. Within 1.5 eV of the Fermi level it is lowest (0.44) at +1.25 eV.", "The remaining notes are on the crystal's structure and ground state.", "The magnetic order is undecided, since the lowest states are too close to rank with confidence. DFT often gives a metal weak moments that the real one lacks, so this one's may not be real."]}, "run_times": {"this_property": ["Our DFT code, r²SCAN single point with density of states, 2 runs (16 atoms, 13×13×13 k-mesh for the density of states, spin-polarised): 1.7 min (7×7×7 k-mesh) and 3.9 min (11×11×11 k-mesh) on 16 vCPUs (AMD EPYC)."]}}